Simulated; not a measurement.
{"formula": "BaCu9Si4", "space_group": "I4/mcm", "property": "phonon spectrum", "method": {"name": "harmonic phonons by finite displacements in r²SCAN", "program": "The DFT code for the forces and phonopy 4.13 for the interpolation, with our own scripts for the force constants and sums", "known_error": "In our tests on crystals that r²SCAN makes metals without moments, the entropy at 298 K was typically 2% from the measured one and at worst 13% too low (13 crystals), the highest optical frequency at Γ, without any longitudinal shift, typically 4% and at worst 14% (14), and the zone's boundary wasn't tested."}, "notes": ["The force constants are from frozen waves at 4 distinct wavevectors, on a superlattice that is at least 16 Å across.", "The electrons are smeared by 0.15 eV, which weakens any anomaly that comes from the Fermi surface.", "The sums over the modes are given whether or not the crystal survives to each temperature, and leave out anharmonicity, thermal expansion and the electrons' part.", "The k-points can move a metal's low modes far: in our tests a denser mesh raised one by half in one metal, and made a large imaginary one real in another.", "An instability that the Fermi surface causes between the calculated wavevectors could be missed, as could a weak one to a uniform strain.", "The Debye temperature is that of a Debye spectrum with the same mean frequency, and can lie far from the usual one, which rests on the sound waves.", "The dispersion's lines are in the reciprocal axes of the conventional cell, and run from Γ up to the wave that doubles the primitive cell. A point with * is interpolated, which is least sure for the lowest branches, and can make a real mode imaginary.", "Wavevectors q are in the reciprocal axes of the conventional cell."], "structure": {"cell": {"a": 8.157, "c": 11.643}, "sites": [["Ba", "4a", 0, 0, 0.25], ["Cu", "4d", 0, 0.5, 0], ["Cu", "16k", 0.0641, 0.2056, 0], ["Cu", "16l", 0.1215, 0.6215, 0.3184], ["Si", "16l", 0.1754, 0.6754, 0.1146]], "relaxed_in": "r²SCAN", "starting_structure": "a measured one from the Crystallography Open Database"}, "values": {"has_imaginary_modes": false, "highest_frequency_cm-1": 343, "optical_frequencies_at_gamma_cm-1": [99, 99, 100, 102, 107, 110, 110, 111, 118, 118, 118, 118, 121, 122, 122, 122, 122, 124, 125, 129, 130, 130, 131, 131, 135, 135, 142, 142, 143, 143, 146, 159, 162, 163, 163, 166, 166, 171, 176, 176, 177, 182, 191, 191, 196, 198, 200, 200, 200, 204, 212, 213, 215, 219, 219, 228, 228, 232, 243, 249, 249, 255, 258, 270, 270, 273, 273, 278, 278, 305, 305, 308, 310, 311, 311, 322, 326, 327, 332, 342, 342], "frequencies_at_zone_boundary_cm-1": {"q = (1/2, 1/2, 0)": [69, 75, 87, 88, 89, 92, 96, 98, 103, 106, 107, 115, 116, 117, 119, 124, 124, 125, 125, 126, 127, 129, 132, 133, 133, 134, 134, 137, 138, 138, 145, 146, 149, 152, 156, 158, 159, 160, 160, 162, 173, 174, 175, 178, 187, 188, 189, 191, 201, 201, 203, 205, 205, 218, 219, 220, 220, 220, 228, 228, 230, 235, 245, 252, 258, 258, 264, 264, 271, 275, 278, 279, 297, 302, 310, 313, 314, 316, 317, 322, 330, 332, 342, 342], "q = (1/2, 0, 1/2)": [71, 71, 74, 74, 100, 100, 106, 106, 111, 111, 112, 112, 113, 113, 115, 115, 119, 119, 121, 121, 126, 126, 131, 131, 134, 134, 137, 137, 139, 139, 144, 144, 148, 148, 154, 154, 161, 161, 162, 162, 169, 169, 184, 184, 189, 189, 190, 190, 200, 200, 205, 205, 213, 213, 217, 217, 220, 220, 227, 227, 237, 237, 245, 245, 262, 262, 268, 268, 271, 271, 280, 280, 298, 298, 311, 311, 317, 317, 321, 321, 331, 331, 343, 343], "q = (0, 0, 1)": [79, 79, 81, 81, 86, 97, 97, 101, 103, 110, 112, 112, 112, 113, 115, 117, 122, 122, 124, 124, 130, 131, 131, 132, 132, 134, 134, 134, 144, 144, 144, 144, 154, 155, 160, 160, 160, 161, 163, 167, 171, 171, 178, 179, 184, 184, 188, 188, 202, 202, 204, 204, 207, 208, 219, 219, 219, 224, 228, 232, 232, 243, 248, 248, 258, 263, 263, 264, 268, 279, 279, 283, 302, 302, 305, 313, 313, 314, 319, 329, 330, 330, 341, 341]}, "dispersion_cm-1": {"(ζ, 0, 0)": {"ζ = 0": [0, 0, 0, 99, 99, 100, 102, 107, 110, 110, 111, 118, 118, 118, 118, 121, 121, 122, 122, 122, 124, 125, 129, 129, 129, 131, 131, 135, 135, 142, 142, 143, 143, 146, 159, 162, 163, 163, 166, 166, 171, 176, 176, 177, 182, 191, 191, 196, 198, 200, 200, 200, 204, 212, 213, 215, 219, 219, 228, 228, 232, 243, 249, 249, 255, 258, 270, 270, 273, 273, 278, 278, 305, 305, 308, 310, 311, 311, 322, 326, 327, 332, 342, 342], "ζ = 1/2*": [60, 62, 88, 88, 95, 96, 98, 102, 106, 108, 108, 109, 110, 116, 116, 119, 121, 121, 124, 125, 128, 129, 131, 131, 133, 134, 135, 138, 139, 141, 141, 145, 146, 152, 156, 156, 157, 163, 165, 166, 168, 171, 178, 184, 185, 189, 193, 193, 200, 202, 202, 203, 212, 212, 215, 217, 218, 219, 221, 231, 237, 239, 247, 250, 259, 260, 264, 266, 270, 279, 279, 279, 298, 300, 310, 312, 316, 318, 320, 322, 328, 331, 342, 343], "ζ = 1": [79, 79, 81, 81, 86, 97, 97, 101, 103, 110, 112, 112, 112, 113, 115, 117, 122, 122, 124, 124, 130, 131, 131, 132, 132, 134, 134, 134, 144, 144, 144, 144, 154, 155, 160, 160, 160, 161, 163, 167, 171, 171, 178, 179, 184, 184, 188, 188, 202, 202, 204, 204, 207, 208, 219, 219, 219, 224, 228, 232, 232, 243, 248, 248, 258, 263, 263, 264, 268, 279, 279, 283, 302, 302, 305, 313, 313, 314, 319, 329, 330, 330, 341, 341]}, "(ζ, ζ, 0)": {"ζ = 0": [0, 0, 0, 99, 99, 100, 102, 107, 110, 110, 111, 118, 118, 118, 118, 121, 121, 122, 122, 122, 124, 125, 129, 129, 129, 131, 131, 135, 135, 142, 142, 143, 143, 146, 159, 162, 163, 163, 166, 166, 171, 176, 176, 177, 182, 191, 191, 196, 198, 200, 200, 200, 204, 212, 213, 215, 219, 219, 228, 228, 232, 243, 249, 249, 255, 258, 270, 270, 273, 273, 278, 278, 305, 305, 308, 310, 311, 311, 322, 326, 327, 332, 342, 342], "ζ = 1/4*": [42, 44, 77, 95, 96, 100, 101, 102, 103, 105, 106, 110, 114, 115, 118, 119, 122, 125, 126, 128, 128, 128, 129, 131, 131, 132, 133, 138, 139, 140, 142, 142, 146, 148, 155, 157, 161, 162, 164, 168, 172, 172, 172, 185, 189, 190, 191, 195, 198, 200, 201, 206, 208, 209, 211, 217, 219, 220, 228, 230, 231, 241, 247, 251, 257, 258, 267, 267, 273, 275, 279, 279, 298, 303, 311, 311, 313, 316, 320, 323, 328, 332, 342, 342], "ζ = 1/2": [69, 75, 87, 88, 89, 92, 96, 98, 103, 106, 107, 115, 116, 117, 119, 124, 124, 125, 125, 126, 127, 129, 132, 133, 133, 134, 134, 137, 138, 138, 145, 146, 149, 152, 156, 158, 159, 160, 160, 162, 173, 174, 175, 178, 187, 188, 189, 191, 201, 201, 203, 205, 205, 218, 219, 220, 220, 220, 228, 228, 230, 235, 245, 252, 258, 258, 264, 264, 271, 275, 278, 279, 297, 302, 310, 313, 314, 316, 317, 322, 330, 332, 342, 342]}, "(0, 0, ζ)": {"ζ = 0": [0, 0, 0, 99, 99, 100, 102, 107, 110, 110, 111, 118, 118, 118, 118, 121, 121, 122, 122, 122, 124, 125, 129, 129, 129, 131, 131, 135, 135, 142, 142, 143, 143, 146, 159, 162, 163, 163, 166, 166, 171, 176, 176, 177, 182, 191, 191, 196, 198, 200, 200, 200, 204, 212, 213, 215, 219, 219, 228, 228, 232, 243, 249, 249, 255, 258, 270, 270, 273, 273, 278, 278, 305, 305, 308, 310, 311, 311, 322, 326, 327, 332, 342, 342], "ζ = 1/2*": [45, 45, 78, 94, 98, 98, 102, 105, 106, 106, 111, 111, 111, 112, 114, 121, 122, 122, 123, 124, 124, 126, 126, 132, 132, 138, 138, 138, 139, 140, 143, 144, 150, 150, 152, 152, 161, 165, 167, 172, 172, 172, 177, 177, 180, 188, 189, 189, 200, 203, 204, 204, 204, 209, 220, 220, 220, 222, 229, 230, 230, 243, 245, 245, 258, 265, 269, 269, 271, 271, 279, 279, 302, 302, 308, 309, 312, 312, 321, 327, 329, 333, 342, 342], "ζ = 1": [79, 79, 81, 81, 86, 97, 97, 101, 103, 110, 112, 112, 112, 113, 115, 117, 122, 122, 124, 124, 130, 131, 131, 132, 132, 134, 134, 134, 144, 144, 144, 144, 154, 155, 160, 160, 160, 161, 163, 167, 171, 171, 178, 179, 184, 184, 188, 188, 202, 202, 204, 204, 207, 208, 219, 219, 219, 224, 228, 232, 232, 243, 248, 248, 258, 263, 263, 264, 268, 279, 279, 283, 302, 302, 305, 313, 313, 314, 319, 329, 330, 330, 341, 341]}}, "density_of_states": {"bin_width_cm-1": 20, "percent_of_modes": [0, 0, 1, 2, 5, 11, 15, 9, 8, 7, 9, 6, 4, 8, 2, 7, 4, 2]}, "mean_frequency_cm-1": 190, "mean_frequency_by_element_cm-1": {"Ba": 119, "Cu": 163, "Si": 268}, "debye_temperature_of_the_mean_frequency_K": 364, "widest_gap_cm-1": 14, "branch_groups": [{"branches": 72, "range_cm-1": [0, 283], "kinetic_energy_percent": {"Cu": 73, "Si": 19}}, {"branches": 10, "range_cm-1": [297, 333], "kinetic_energy_percent": {"Si": 89, "Cu": 11}}, {"branches": 2, "range_cm-1": [341, 343], "kinetic_energy_percent": {"Si": 78, "Cu": 22}}], "zero_point_energy_meV_per_atom": 35.3, "vibrational_free_energy_meV_per_atom": {"50 K": 35, "100 K": 32, "200 K": 16, "298 K": -10, "600 K": -134, "1000 K": -356}, "vibrational_entropy_J_per_K_mol_atoms": {"50 K": 2.1, "100 K": 8.8, "200 K": 21.3, "298 K": 30.2, "600 K": 46.9, "1000 K": 59.5}, "isochoric_heat_capacity_J_per_K_mol_atoms": {"50 K": 5.5, "100 K": 14.2, "200 K": 21.1, "298 K": 23.1, "600 K": 24.5, "1000 K": 24.8}, "isochoric_specific_heat_at_298_K_J_per_g_K": 0.393, "mean_on_site_force_constant_N_per_m": {"Ba": 124, "Cu": 111, "Si": 125}, "rms_displacement_along_one_axis_at_298_K_Å": {"Ba": 0.07, "Cu": 0.081, "Si": 0.076}, "rms_displacement_along_one_axis_at_0_K_Å": {"Ba": 0.033, "Cu": 0.043, "Si": 0.049}, "rms_displacement_by_axis_at_298_K_Å": {"Ba": {"c": 0.071, "perpendicular to c": 0.069}, "Cu": {"c": 0.08, "perpendicular to c": 0.082}, "Si": {"c": 0.074, "perpendicular to c": 0.076}}}, "ground_state": {"method": "r²SCAN", "program": "dft", "energy_above_hull_meV_per_atom": 0, "magnetic_order": "none"}, "notes_on_the_results": {"notes": ["The zone's boundary is listed only where a wave doubles the cell. The softest mode there has 92% of its kinetic energy on Cu, and moves the atoms mostly perpendicular to c. Cu moves furthest."]}, "run_times": {"this_property": ["r²SCAN single point, 57 runs: from 21 s (28 atoms, 6×6×6 k-mesh) to 12 min (56 atoms, 108 k-points) on 16 vCPUs, summing to 5.0 h.", "phonopy, phonon spectrum and thermal properties from given force constants (28 atoms): 3 s on 4 vCPUs (AMD EPYC).", "phonopy, phonon density of states from given force constants (28 atoms): 2 s on 4 vCPUs (AMD EPYC).", "phonopy, phonon dispersion from given force constants (28 atoms): 2 s on 4 vCPUs (AMD EPYC).", "Together these used 81 vCPU-hours."]}}